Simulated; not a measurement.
{"formula": "ZnSe", "crystal": "ZnSe", "space_group": "F-43m", "property": "how much a point defect lowers the lattice thermal conductivity", "of": {"defect": "H on Se's site", "site": "4c (0.25, 0.25, 0.25)", "charge": 1, "unpaired_electrons": 0, "guest's_distance_from_that_site_in_r²SCAN_Å": 0.85, "masses_amu": {"H": 1.0, "Se": 79.0}, "1e20_per_cm3_as_percent_of_the_atoms": 0.23}, "series": ["Defects on Se's site in ZnSe, at a charge of +1, as scatterers of heat", "H on Se's site in ZnSe, at each charge, as a scatterer of heat", "H on Se's site in different crystals, at a charge of +1, as a scatterer of heat"], "method": {"programs": "VASP 6.6.1 for the forces, phono3py 4.13 for three-phonon scattering and the Boltzmann equation, FourPhonon 1.3 for four-phonon scattering, and our own scripts for the sum over the three lowest branches, isotope scattering (by Tamura's formula), relaxations, force constants and T-matrix", "steps": ["The defect's spin and starting structure were taken from a separate search of ours in VASP, among several structures. By that search's energies in r²SCAN, set against HSE06's band edges, this is its stable charge for Fermi levels from 0 to 1.94 eV above the valence-band top, in a gap of 2.42 eV.", "It was relaxed in r²SCAN in supercells of 64 and 216 sites, and from r²SCAN's structure in HSE06 and in PBEsol in 64, each at that method's own lattice constants, in a uniform background charge. Since one k-point can distort a defect in the small supercell, r²SCAN relaxed it there with 4 symmetric ones, and the force that one alone then leaves was taken out of the other two methods' relaxations. Its distances and stretching constants are given for the large supercell in r²SCAN, and for the small one in the other two.", "In each of those, force constants were calculated for the guest and its first neighbours, and for any far-moved or spin-bearing atoms and their neighbours, by moves of ±0.02 Å, with symmetry used for equivalent atoms. In r²SCAN's small supercell that was done for the nearest 19 atoms, out to about the second neighbours, and every method takes the outer ones' part from there. HSE06 and PBEsol take the change from the small supercell to the large one from r²SCAN. Further out, to about 11 Å, the change in the force constants comes from the defect's strain and the pure crystal's third-order constants.", "Each phonon's rate of scattering is the T-matrix's, which holds to all orders for one defect in an endless crystal (after Mingo and others, 2010). It's averaged over the defect's orientations, multiplied by the concentration, and added to the phonon's other rates. A rate that is given for a frequency is a weighted mean over the phonons within about 12% of it, each scaled to it as the fourth power (or within about 20% and as the square, for the pure crystal's). So near a sharp resonance it can be far from the rate at that very frequency. Mass and bonds interfere, so their separate parts don't add up to the whole. A resonance here is a frequency at which one scattering channel's phase shift rises through an odd multiple of π/2, where that channel scatters as strongly as it can. It may be sharp or very broad, and is counted only if the shift goes on by at least 0.1π before it falls back. The shifts are found with the crystal's spectrum smoothed over about 0.2% of its highest frequency, so a resonance that needs a sharper feature of that spectrum, such as a flat band's edge, isn't counted. In 200 tests on coarser grids of frequencies and wavevectors, 96% gave the same result within 3%. In the others the lowest resonance moved by up to 60%, or was found on only one grid.", "The pure crystal was relaxed in each method, at 0 K and with no thermal expansion. HSE06's was relaxed in r²SCAN with the hybrid's change in the forces and stress added, as found in a supercell of 64 atoms.", "Its harmonic force constants come from moving each atom by ±0.02 Å, in r²SCAN in a supercell of 216 atoms. HSE06's and PBEsol's are those, plus the method's own difference from r²SCAN in 64 atoms. Each supercell has one k-point, away from Γ, and a cutoff of 420 eV. The dipoles' long-range part has VASP's Born charges in PBEsol, and the electronic permittivity in r²SCAN from our DFT code. It's multiplied by 1.04 in HSE06 and 0.86 in PBEsol, as fitted to their distant force constants.", "Its third- and fourth-order constants were fitted to the forces in small, randomly shaken supercells, in r²SCAN and in PBEsol. HSE06 has no fit of its own. It takes r²SCAN's, with the third order multiplied by 0.97, the ratio of the two methods' cubic forces in one shaken supercell.", "The conductivity is the lattice's alone, with three-phonon, four-phonon and natural isotope scattering, and is a mean over directions unless one is named. Relaxation times were summed over a mesh of 29,791 wavevectors, except in the three lowest branches, which our own script summed over 6,000 distinct ones that crowd towards Γ. There the three- and four-phonon rates are interpolated, with the three-phonon ones near Γ calculated on meshes two and four times as fine. For longer waves than were calculated, both are taken to fall as the square of the frequency. What the full solution of the Boltzmann equation adds to the relaxation times' result was taken from a mesh of 9,261 wavevectors, and the tunnelling between branches was added."], "known_error": "This method missed our pass mark against measurements at 300 K. For 11 impurities that give few free carriers, r²SCAN's added thermal resistivity is typically off by a factor of 1.6, either way, where the mark was 1.5. The worst three are off by 2.5 to 3, and the conductivity itself typically by 22%. Of 21 pairs of their samples that differ clearly, 15 are in the right order. A twelfth impurity gave no result. It's much worse for dopants that give free carriers. For five in Si, 3C-SiC and GaN, the measured added resistivity is typically four times r²SCAN's, and can be far more, probably because the carriers' own scattering is left out. So these values aren't those of a crystal with that many free carriers. The change in the force constants is cut off beyond the nearest atoms, in every method alike. Against r²SCAN's own forces for a frozen sound wave, on ten dopants, that put the bonds' part of the scattering off by about 10% in the middle of the acoustic band, and by a typical factor of 1.5 (2.7 at worst) at the lowest frequencies tested, either way. Against published calculations of 12 defects, r²SCAN's added resistivity is within 40% for nine. For three shallow dopants it's about two to four times smaller than theirs, which we haven't explained."}, "results": {"r²SCAN": {"mean_conductivity_at_300_K_without_free_carriers_W_per_m_K": {"pure": 18.6, "1e17 per cm³": 18.6, "1e18 per cm³": 18.4, "1e19 per cm³": 16.7, "1e20 per cm³": 10.3, "1e21 per cm³": 4.24}, "defects_per_cm3_that_lower_it_by": {"a tenth": 9.3e+18, "half": 1.4e+20}, "with_1e20_defects_per_cm3": {"fall_at_300_K_percent": 45, "added_thermal_resistivity_at_300_K_m_K_per_kW": 43, "conductivity_at_300_K_with_part_of_the_scattering_W_per_m_K": {"the change of mass alone": 16.7, "the change of the bonds alone": 9.99}, "other_conductivities_W_per_m_K": {"at 200 K": {"pure": 30.1, "with_defects": 14.0}, "at 400 K": {"pure": 13.2, "with_defects": 8.21}, "at 600 K": {"pure": 8.05, "with_defects": 5.78}, "with boundaries that limit free paths to 20 nm, at 300 K": {"pure": 4.23, "with_defects": 3.04}, "with boundaries that limit free paths to 100 nm, at 300 K": {"pure": 8.59, "with_defects": 4.97}, "with boundaries that limit free paths to 1000 nm, at 300 K": {"pure": 14.4, "with_defects": 7.41}}, "below_which_half_of_the_heat_is_carried_by_relaxation_times_at_300_K": {"frequency_THz": {"pure": 1.4}, "free_path_nm": {"pure": 110}}, "mean_scattering_rates_of_phonons_at_300_K_per_ns": {"0.5 THz": {"by_the_defects": 0.3, "by_their_mass_alone": 0.024, "by_their_bonds_alone": 0.29, "in_the_pure_crystal": 4.4}, "1 THz": {"by_the_defects": 7.9, "by_their_mass_alone": 0.4, "by_their_bonds_alone": 11, "in_the_pure_crystal": 9.2}, "1.5 THz": {"by_the_defects": 64, "by_their_mass_alone": 2.2, "by_their_bonds_alone": 100, "in_the_pure_crystal": 32}, "2 THz": {"by_the_defects": 69, "by_their_mass_alone": 9.2, "by_their_bonds_alone": 67, "in_the_pure_crystal": 72}}}, "lowest_resonance": {"frequency_THz": 2.3}, "the_guest's_neighbours": [{"to": "2 Zn", "distance_Å": 1.78, "stretching_constant_eV_per_Å2": 1.8}, {"to": "2 Zn", "distance_Å": 3.6, "stretching_constant_eV_per_Å2": -0.1}], "Se's_neighbours_in_the_pure_crystal": [{"to": "4 Zn", "distance_Å": 2.45, "stretching_constant_eV_per_Å2": 3.9}], "principal_stiffnesses_against_moving_that_atom_alone_eV_per_Å2": {"H": [1.4, 2.2, 5.1], "Se in the pure crystal": [8.8, 8.8, 8.8]}}, "HSE06": {"mean_conductivity_at_300_K_without_free_carriers_W_per_m_K": {"pure": 17.9, "1e17 per cm³": 17.8, "1e18 per cm³": 17.6, "1e19 per cm³": 16.0, "1e20 per cm³": 9.78, "1e21 per cm³": 3.93}, "defects_per_cm3_that_lower_it_by": {"a tenth": 9.2e+18, "half": 1.3e+20}, "with_1e20_defects_per_cm3": {"fall_at_300_K_percent": 45, "added_thermal_resistivity_at_300_K_m_K_per_kW": 46, "conductivity_at_300_K_with_part_of_the_scattering_W_per_m_K": {"the change of mass alone": 16.0, "the change of the bonds alone": 9.46}, "other_conductivities_W_per_m_K": {"at 200 K": {"pure": 29.0, "with_defects": 13.2}, "at 400 K": {"pure": 12.7, "with_defects": 7.83}, "at 600 K": {"pure": 7.69, "with_defects": 5.5}, "with boundaries that limit free paths to 20 nm, at 300 K": {"pure": 4.2, "with_defects": 2.99}, "with boundaries that limit free paths to 100 nm, at 300 K": {"pure": 8.48, "with_defects": 4.85}, "with boundaries that limit free paths to 1000 nm, at 300 K": {"pure": 14.0, "with_defects": 7.14}}, "below_which_half_of_the_heat_is_carried_by_relaxation_times_at_300_K": {"frequency_THz": {"pure": 1.5}, "free_path_nm": {"pure": 100}}, "mean_scattering_rates_of_phonons_at_300_K_per_ns": {"0.5 THz": {"by_the_defects": 0.34, "by_their_mass_alone": 0.025, "by_their_bonds_alone": 0.33, "in_the_pure_crystal": 4.5}, "1 THz": {"by_the_defects": 8.9, "by_their_mass_alone": 0.42, "by_their_bonds_alone": 12, "in_the_pure_crystal": 9.8}, "1.5 THz": {"by_the_defects": 66, "by_their_mass_alone": 2.2, "by_their_bonds_alone": 110, "in_the_pure_crystal": 32}, "2 THz": {"by_the_defects": 70, "by_their_mass_alone": 9.4, "by_their_bonds_alone": 69, "in_the_pure_crystal": 69}}}, "lowest_resonance": {"frequency_THz": 2.3}, "the_guest's_neighbours": [{"to": "2 Zn", "distance_Å": 1.8, "stretching_constant_eV_per_Å2": 1.5}, {"to": "2 Zn", "distance_Å": 3.62, "stretching_constant_eV_per_Å2": -0.2}], "Se's_neighbours_in_the_pure_crystal": [{"to": "4 Zn", "distance_Å": 2.47, "stretching_constant_eV_per_Å2": 3.8}], "principal_stiffnesses_against_moving_that_atom_alone_eV_per_Å2": {"H": [1.4, 2.1, 4.9], "Se in the pure crystal": [8.6, 8.6, 8.6]}}, "PBEsol": {"mean_conductivity_at_300_K_without_free_carriers_W_per_m_K": {"pure": 18.7, "1e17 per cm³": 18.6, "1e18 per cm³": 18.4, "1e19 per cm³": 16.4, "1e20 per cm³": 10.0, "1e21 per cm³": 4.27}, "defects_per_cm3_that_lower_it_by": {"a tenth": 7.7e+18, "half": 1.2e+20}, "with_1e20_defects_per_cm3": {"fall_at_300_K_percent": 46, "added_thermal_resistivity_at_300_K_m_K_per_kW": 46, "conductivity_at_300_K_with_part_of_the_scattering_W_per_m_K": {"the change of mass alone": 16.9, "the change of the bonds alone": 9.88}, "other_conductivities_W_per_m_K": {"at 200 K": {"pure": 30.5, "with_defects": 13.7}, "at 400 K": {"pure": 13.2, "with_defects": 7.95}, "at 600 K": {"pure": 7.96, "with_defects": 5.56}, "with boundaries that limit free paths to 20 nm, at 300 K": {"pure": 3.87, "with_defects": 2.81}, "with boundaries that limit free paths to 100 nm, at 300 K": {"pure": 7.84, "with_defects": 4.55}, "with boundaries that limit free paths to 1000 nm, at 300 K": {"pure": 13.8, "with_defects": 6.82}}, "below_which_half_of_the_heat_is_carried_by_relaxation_times_at_300_K": {"frequency_THz": {"pure": 1.2}, "free_path_nm": {"pure": 190}}, "mean_scattering_rates_of_phonons_at_300_K_per_ns": {"0.5 THz": {"by_the_defects": 0.39, "by_their_mass_alone": 0.026, "by_their_bonds_alone": 0.39, "in_the_pure_crystal": 3.9}, "1 THz": {"by_the_defects": 12, "by_their_mass_alone": 0.45, "by_their_bonds_alone": 18, "in_the_pure_crystal": 8.0}, "1.5 THz": {"by_the_defects": 77, "by_their_mass_alone": 2.8, "by_their_bonds_alone": 92, "in_the_pure_crystal": 42}, "2 THz": {"by_the_defects": 67, "by_their_mass_alone": 13, "by_their_bonds_alone": 64, "in_the_pure_crystal": 100}}}, "lowest_resonance": {"frequency_THz": 2.2}, "the_guest's_neighbours": [{"to": "2 Zn", "distance_Å": 1.77, "stretching_constant_eV_per_Å2": 2.0}, {"to": "2 Zn", "distance_Å": 3.56, "stretching_constant_eV_per_Å2": -0.1}], "Se's_neighbours_in_the_pure_crystal": [{"to": "4 Zn", "distance_Å": 2.44, "stretching_constant_eV_per_Å2": 4.1}], "principal_stiffnesses_against_moving_that_atom_alone_eV_per_Å2": {"H": [1.2, 2.1, 5.4], "Se in the pure crystal": [8.8, 8.8, 8.8]}}}, "agreement": "At 300 K, 1e20 of these defects per cm³ lower the mean conductivity by 45% in r²SCAN, 45% in HSE06 and 46% in PBEsol. So the methods agree closely on the added resistivity, whose largest value is 1.07 times the smallest. Beside that of the Se that it replaces, the guest's mean stiffness is 67% lower in r²SCAN, 67% lower in HSE06 and 67% lower in PBEsol. In every method the change of the bonds alone scatters more than that of mass. The lowest resonance is at 2.3 THz in r²SCAN, 2.3 THz in HSE06 and 2.2 THz in PBEsol.", "structure": {"host": {"cell_in_Å": {"r²SCAN": {"a": 5.667}, "HSE06": {"a": 5.701}, "PBEsol": {"a": 5.64}}, "sites_in_r²SCAN": [["Zn", "4a", 0.0, 0.0, 0.0], ["Se", "4c", 0.25, 0.25, 0.25]], "starting_structure": "a measured one from the Crystallography Open Database"}, "the_guest's_place_in_r²SCAN_as_fractions_of_the_cell": [0.25, 0.4, 0.25], "nearby_atoms_in_r²SCAN_in_Å_from_the_guest_with_x_along_a_and_y_in_the_plane_of_a_and_b": [["H", 0.0, 0.0, 0.0], ["Zn", 1.18, 0.62, -1.18], ["Zn", -1.18, 0.62, 1.18], ["Se", 2.81, 1.98, 0.03], ["Se", -0.03, 1.99, -2.81], ["Se", -2.81, 1.99, -0.03], ["Se", 0.03, 1.98, 2.81], ["Zn", -1.75, -2.6, -1.75], ["Zn", 1.76, -2.6, 1.76], ["Se", 2.68, -0.8, -2.68], ["Se", -2.68, -0.8, 2.68], ["Zn", -1.44, 3.44, -1.44], ["Zn", 1.44, 3.44, 1.44], ["Se", -2.86, -0.82, -2.86], ["Se", 2.86, -0.82, 2.86]]}, "notes": {"on all the methods": ["These values are for this defect alone, spread at random, with no clusters or precipitates. The higher concentrations may be far more than the crystal can dissolve.", "A charged defect comes with free carriers or with other defects that balance its charge, and their own scattering is left out, as is any heat that carriers conduct. For a shallow dopant, the free carriers can scatter more than the dopant does.", "The charge's pull on the ions is included only within the supercell. In 16 tests in r²SCAN, carrying it on to 11 Å by Coulomb's law typically raised the added resistivity by about 10% (from −4 to +21%), so it's probably a little low here, unless other charges screen that pull. The rates at the lowest frequencies typically rose by half, and at most nearly threefold, while some others fell. In 56 more tests it moved the lowest resonance by over 10% in about a tenth, and at most by a factor of two.", "In r²SCAN the guest has moved 0.8 Å off the site of the Se that it replaces, so it isn't a plain substitution.", "Spin–orbit coupling is left out.", "In r²SCAN, the added resistivity at 1e20 per cm³ changes by 2.2% without the finest mesh of wavevectors, by relaxation times, and by 0.72% if the second neighbours' own force constants come from the strain alone.", "The pure crystal's own force constants and scattering rates were calculated once beforehand, in 722 core-hours, which the runs below leave out.", "VASP prints its BRMIX warning once in a charged cell's first, rough run, since that starts from neutral atoms' density. That one is harmless."]}, "run_times": ["r²SCAN relaxation in VASP, 4 runs (64 to 216 atoms): 1,269 to 4,323 s each on 32 vCPUs (AMD EPYC, Intel Xeon).", "r²SCAN relaxation in VASP (64 atoms): 199 s on 16 vCPUs (AMD EPYC).", "r²SCAN force constants in VASP, 4 runs (64 atoms): 1,182 to 2,317 s each on 16 vCPUs (AMD EPYC, Intel Xeon).", "the change in the force constants, and the supercell's stability, 8 runs: 1 to 2 s each on 4 vCPUs (AMD EPYC, Intel Xeon).", "r²SCAN force constants in VASP, 5 runs (216 atoms): 5,136 to 7,425 s each on 32 vCPUs (AMD EPYC, Intel Xeon).", "the T-matrix, and the Boltzmann equation in phono3py, 3 runs: 359 to 376 s each on 16 vCPUs (AMD EPYC, Intel Xeon).", "the scattering's phase shifts, for any resonances, 3 runs: 82 to 107 s each on 16 vCPUs (AMD EPYC, Intel Xeon).", "HSE06 relaxation in VASP (64 atoms): 1,290 s on 32 vCPUs (Intel Xeon).", "HSE06 force constants in VASP, 5 runs (64 atoms): 1,244 to 1,520 s each on 32 vCPUs (AMD EPYC, Intel Xeon).", "PBEsol relaxation in VASP (64 atoms): 252 s on 16 vCPUs (Intel Xeon).", "PBEsol force constants in VASP (64 atoms): 1,360 s on 16 vCPUs (AMD EPYC)."]}